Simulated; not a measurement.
{"formula": "SnO", "space_group": "P4/nmm", "property": "relaxed structure and ground state", "method": {"name": "r²SCAN+D4", "program": "dft", "in_general": "The crystal is relaxed with density functional theory in a plane-wave PAW code, using r²SCAN+D4, with spin. That is r²SCAN, a meta-GGA functional, with the D4 correction for dispersion forces. DFT starts from a learned potential's guess (PET-MAD or PET-OMat) where that lies near the starting structure, and from the starting structure too where the guess goes far. A few collinear magnetic orders are tried wherever a moment survives, and the relaxation keeps the starting symmetry unless such an order lowers it. All this is at 0 K, for perfectly ordered crystals, without zero-point energy, spin–orbit coupling or a Hubbard U. D4 adds an attraction between pairs of atoms, whose strength goes by their elements, their numbers of neighbours and their estimated charges, and a term for triples. For many elements the pairs' strength can change abruptly with the number of neighbours, which put steps of up to 40 meV per atom in the energies of their measured crystals as we scaled the cells. Such steps turned up with Be, Na, Mg, K, Ca, Cr, Mn, Fe, Co, Ni, Rb, Sr, Tc, Ru, Pd, In, Sn, Cs, Ba, Eu, Re, Os, Tl and Pb, though seldom with some of them. Smaller ones, of up to about 7 meV per atom, also turned up with some of the other elements, most often Mo and W."}, "notes": ["The dispersion term of r²SCAN+D4 can change abruptly with an atom's number of neighbours. As we scaled measured crystals' cells, this put steps of up to 7 meV per atom in the energies of some with Sn. We didn't check this crystal or its elements' references for such a step. One could make its cell and energy wrong."], "values": {"volume_Å3_per_atom": 17.36, "density_g_per_cm3": 6.44, "formation_energy_eV_per_atom": -1.402, "band_gap_eV": 0.14, "least_direct_gap_eV": 2.29, "magnetic_order": "none"}, "structure": {"origin_choice": 2, "cell": {"a": 3.799, "c": 4.813}, "sites": [["Sn", "2c", 0.25, 0.25, 0.238], ["O", "2a", 0.75, 0.25, 0]], "relaxed_in": "r²SCAN+D4", "starting_structure": "a measured one from the Crystallography Open Database", "before_relaxation": {"space_group": "P4/nmm", "origin_choice": 2, "cell": {"a": 3.799, "c": 4.841}, "sites": [["Sn", "2c", 0.25, 0.25, 0.2369], ["O", "2a", 0.75, 0.25, 0]]}}, "measured": ["Measured at an unlisted temperature: a = 3.799 Å and c = 4.841 Å (Izumi, Journal of Solid State Chemistry, 1981; COD 1100021). The relaxed volume is 0.6% smaller. In the measured cell, the relaxed fractional coordinates put every atom within 0.01 Å of its measured place."], "notes_on_the_results": {"notes": ["Relaxed SnO: space group P4/nmm, 4 atoms in the primitive cell, 17.36 Å³ per atom, 6.44 g/cm³", "Neighbours: Sn has 4 O at 2.22 Å [SnO₄, all to one side, with angles of 75 and 118°]. O has 4 Sn at 2.22 Å. The shortest Sn–Sn distance is 3.53 Å.", "The strongest bonds, judged by their lengths, form layers, and the shortest contact between those is Sn–Sn at 3.68 Å.", "Formation energy: −1.402 eV per atom, from grey Sn (space group Fd-3m) and O₂ molecules.", "Magnetism: no moments survive from a start with parallel spins.", "Band gap (r²SCAN+D4): 0.14 eV, indirect, from Γ to M. The least direct gap is 2.29 eV, at M."]}, "run_times": {"this_calculation": ["r²SCAN+D4 single point, 3 runs (4 atoms): from 4 s (108 k-points, spin-polarised) to 5 s (245 k-points, spin-polarised, light settings) on 4 vCPUs (AMD EPYC), summing to 13 s.", "r²SCAN+D4 relaxation, 3 runs (4 atoms): from 5 s (256 k-points, 2 steps) to 6 s (256 k-points, 7 steps) on 4 vCPUs (AMD EPYC), summing to 16 s.", "r²SCAN+D4 single point with band energies, 2 runs (4 atoms, 320 k-points): 4 s (bands at 6 k-points) and 6 s (bands at 174 k-points) on 4 vCPUs (AMD EPYC).", "Together these used 2.6 vCPU-minutes."]}}